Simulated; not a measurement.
{"material": "amorphous As₂₂Sb₂₂Te₃₂Se₂₄", "nominal_atomic_percent": {"As": 22.0, "Sb": 22.0, "Se": 24.0, "Te": 32.0}, "how_its_cells_were_made": "A learned potential (a NEP) cooled 6 melts of about 100 atoms (starting temperature 1200 K) at 0.7 K/ps, under 0.3 GPa, and another, PET-MAD, annealed them. VASP, in r²SCAN+rVV10 without spin, then relaxed each glass's atoms and volume at 0 K. The melts were cooled under a load, which was chosen to bring six trial glasses near their measured densities. So fast a quench leaves more disorder than a real glass has, and the composition may really crystallise or unmix.", "cells": 6, "density": {"method": "The volume that VASP's r²SCAN+rVV10 gave after the learned potential's quench.", "known_error": "It was about 4% under the measured density in 32 chalcogenide glasses and films.", "g_per_cm3": 5.39}, "thermal_conductivity": {"method": "Calculated by the harmonic theory of Allen and Feldman, in r²SCAN+rVV10 without spin, by our plane-wave PAW DFT code. That relaxed each cell's atoms again at its volume, to 0.003 eV/Å, and found its force constants by perturbation theory, at 300 eV and Γ. They were interpolated to 4×4×4 wavevectors, with the long-ranged forces of the Born charges. Those forces are left out in cells 2, 3, 4, 5 and 6, and the levels there are smeared by 0.05 eV. A mode's diffusivity sums its couplings to the others by the heat flux, and we gave that sum's delta function a Gaussian's standard deviation of 0.31 meV, which is four spacings of the lower half of the modes. The modes have Bose–Einstein statistics, and the structure is frozen at every temperature. Anharmonicity, the long free paths of sound waves, any electrons' heat and a film's interfaces are left out.", "known_error": "It usually reads low, and it failed its check on changes. For about 35 chalcogenide glasses and films at room temperature, it gave a median of about 0.75 of the measured value, and 0.6 to 1.15 for eight in ten. Most bulk selenides read about 0.7, as did Ge₂Sb₂Te₅, the best-measured film, while one laboratory's films and two Te-rich glasses mostly read high. It followed the changes among bulk Ge–Ga–Se glasses, but among like tellurides it did worse than assuming none. Other temperatures are unchecked, and many such glasses soften or crystallise below 600 K.", "numerical_tests": "In tests on about ten chalcogenide cells, another k-point moved the value at 300 K by up to 4%, and the recommended 500 eV by about 1% at most. Leaving out the Born charges' forces lowered it by 2 to 6%. VASP's force constants, with our own sum, gave 7% more in one cell. Twice the atoms moved GeSe₂'s by −1 ± 3%.", "cautions": ["Some of these results are doubtful; see the notes after them."], "at_300_k_w_per_m_k": 0.141, "its_standard_error_over_the_cells": 0.002, "by_cell_at_300_k_w_per_m_k": {"1": 0.139, "2": 0.137, "3": 0.151, "4": 0.141, "5": 0.144, "6": 0.135}, "thermal_diffusivity_at_300_k_mm2_per_s": 0.112, "by_temperature_w_per_m_k": {"100 K": 0.132, "150 K": 0.137, "200 K": 0.139, "250 K": 0.14, "300 K": 0.141, "400 K": 0.142, "500 K": 0.142, "600 K": 0.142}, "notes_on_the_results": {"cautions": ["In cell 3, some interpolated modes away from Γ are imaginary, and are left out.", "Cell 4: Its response to a field was very uneven, or off by over 10% by the program's estimate, so it was run again without the field.", "Cell 6: Its response to a field was very uneven, or off by over 10% by the program's estimate, so it was run again without the field."]}}, "minimum_thermal_conductivity": {"method": "Cahill and Pohl's formula, for comparison, with the speeds of sound from Voigt's averages of VASP's r²SCAN+rVV10 elastic constants. For those a learned potential proposed how the ions follow a strain.", "known_error": "It reads high. For about 35 chalcogenides, the value at 300 K was a median 1.3 times the measured one, and 1.1 to 2.1 for eight in ten. Such cells' Young's moduli average about 14% under the measured ones, so the speeds are probably a little low.", "longitudinal_and_transverse_speeds_km_per_s": [2.25, 1.21], "at_300_k_w_per_m_k": 0.26, "at_high_temperature_w_per_m_k": 0.26}, "thermodynamics": {"method": "Our harmonic sums over the same r²SCAN+rVV10 modes of our DFT code, at constant volume.", "known_error": "They weren't checked against measurements. They leave out anharmonicity, expansion, the glass transition and the configurational entropy.", "heat_capacity_j_per_g_k": {"100 K": 0.189, "150 K": 0.215, "200 K": 0.226, "250 K": 0.231, "300 K": 0.234, "400 K": 0.238, "500 K": 0.239, "600 K": 0.24}, "vibrational_entropy_at_300_k_j_per_k_and_mole_of_atoms": 46.4, "zero_point_energy_mev_per_atom": 20.9}, "vibrations": {"method": "Our sums over the same harmonic r²SCAN+rVV10 modes and Allen–Feldman diffusivities of our DFT code, with the cells pooled. A participation ratio is 1 where all atoms share a mode's energy equally.", "known_error": "They weren't checked against measurements. In four cells of various glasses, VASP's wavenumbers agreed within about 5 cm⁻¹ (root mean square). So small a cell describes the lowest band poorly, and overstates a localised mode's participation ratio.", "columns": ["per cent of the modes", "their mean diffusivity in mm²/s", "per cent of the conductivity at 300 K", "their mean participation ratio at Γ", "per cent of the infrared intensity at Γ, by the Born charges of cell 1"], "by_wavenumber_per_cm": {"0 to 20": [3.2, 0.451, 13.2, 0.38, 0.3], "20 to 40": [11.3, 0.268, 27.9, 0.46, 2.5], "40 to 60": [14.2, 0.186, 24.4, 0.46, 5.3], "60 to 80": [13.4, 0.128, 15.6, 0.44, 7.4], "80 to 100": [10.9, 0.083, 8.2, 0.35, 5.5], "100 to 120": [6.4, 0.045, 2.6, 0.21, 7.1], "120 to 140": [5.3, 0.036, 1.7, 0.14, 12.6], "140 to 160": [6.1, 0.029, 1.6, 0.12, 14.4], "160 to 180": [7.0, 0.028, 1.7, 0.14, 16.2], "180 to 200": [8.2, 0.025, 1.8, 0.13, 13.5], "200 to 220": [7.0, 0.016, 1.0, 0.1, 5.4], "220 to 240": [3.9, 0.007, 0.2, 0.06, 6.5], "240 to 260": [2.7, 0.004, 0.1, 0.04, 2.1], "260 to 280": [0.5, 0.001, 0.0, 0.02, 1.2]}}, "run_times": ["r²SCAN+rVV10 relaxation, perturbation theory with a field and Allen–Feldman sums in our DFT code, 3 runs (100 atoms): 1,093 to 1,216 s each on 16 vCPUs (AMD EPYC).", "r²SCAN+rVV10 relaxation, perturbation theory and Allen–Feldman sums in our DFT code, 5 runs (100 atoms): 1,006 to 2,679 s each on 16 vCPUs (AMD EPYC)."]}